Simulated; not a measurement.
{"step": "Ru(tmm)(CO)3* → Ru(CO)3* + tmm*", "covered_by": "tmm*, 3 in the cell, or 1.9 a nm²", "abbreviations": {"tmm": "trimethylenemethane, C4H6"}, "face": "Ru(0001)", "about": "Part of a network of reactions for the thermal atomic layer deposition of Ru on itself. The slab was cut from the crystal at rev-vdW-DF2's lattice (a = 2.711, c = 4.276 Å), and is 6.4 Å thick, with its lowest 50% of atoms held. In rev-vdW-DF2's tests of this slab with Cl, CO and an adatom, a finer k-mesh than the energies' moved an energy of adsorption by up to 0.01 eV (0.5%), a wider cell (where the site was the same) by 0.01 eV (0.6%), and more held layers by 0.07 eV (3.3%), where the percentages are of those energies' mean size.", "method": "Plane-wave PAW DFT in our DFT code. rev-vdW-DF2 made the structures and vibrations, from starts that learned potentials proposed, and r²SCAN+rVV10, optB88-vdW and RPBE are single points on those structures. optB88-vdW is close kin to rev-vdW-DF2, so their agreement shows little. RPBE has no dispersion, so it binds large fragments too weakly, to the slab and to each other. A star marks what is adsorbed. Energies are electronic, with no zero-point energy unless they say so. PET-MAD ran with D3 dispersion. The slab is Ru100, with its lowest 50 atoms held, in a cell of 1.59 nm² by 25 Å, with a dipole correction. Its k-mesh is 2×2 shifted for structures and 3×3 shifted for energies, which are extrapolated from a Gaussian smearing of 0.2 eV. Each energy had a search for lower electronic states. rev-vdW-DF2's also tested for a magnet, and the other methods have spin only where it found one. In a bond or a structure the slab's atoms are marked (s) and the layer's (l), and z is from the slab's highest atom under the layer alone. Atoms count as bonded within 1.22 times the sum of their covalent radii plus 0.1 Å, and hollows of different stacking aren't told apart. Wavenumbers are with the slab held still, so by the reduced mass the stretch of a bond to one of its atoms is too low, by up to about half where that atom is much the lighter. The layer is held still too, so the stretch of a heavy atom's bond to one of its light atoms can be several times too low. The layer's copies are spectators, and whatever the equation names is added to them. Every structure has that same count, which stay whole on the slab but are arranged anew, and its energy is taken against the layer alone, as its own search arranged it, which needn't be the lowest way. What is added can squeeze the spectators into the rest of a small cell, which can cost more than on a wide face at this coverage. Only a metal atom that is added, bare or in a complex, may bond to spectators, and not if one of its ligands is their like. Any other bond to one counts as another species, and so as another step. Whether such a layer would form, or last at a process's temperature, isn't tested here. Each reactant and product is at its lowest found, in a cell of its own with the whole layer. But Ru(tmm)(CO)3* was sought by landing the free molecule, so a lower form may lie behind a barrier. A path may pass through such a form, and the values still count from the given one.", "the_layer_alone_in_rev-vdW-DF2": {"copies_by_their_bonds": {"C to 1 Ru (×3)": 3}}, "search": "The learned potential PET-MAD began 64 scans, tried tops in 240 further arrangements of the spectators, and refined the lowest. DFT tried 2 of its lowest paths, and a lower one may exist. Moves between sites, of the spectators too, are taken to be faster than the step.", "known_errors": ["Against 15 barriers of small molecules on Ru, Rh, Ir and NiAl, derived from measurements (three are those of functionals that match molecular beams, one of them RPBE), the mean absolute error was 0.41 eV (46% of the mean size) in rev-vdW-DF2, 0.50 (55%) in r²SCAN+rVV10, 0.35 (39%) in optB88-vdW and 0.16 (18%) in RPBE. On average rev-vdW-DF2 put the 7 from the gas 0.56 eV (77%) too low, the 5 splittings on the surface 0.29 eV (31%) too low and the 3 recombinations 0.28 eV (22%) too high. In rev-vdW-DF2, 29 differences between them of over 0.2 eV (0.87 on average) were 58% off, and 86% had the right sign. So rev-vdW-DF2 missed our pass mark (0.2 eV and 25%, with differences under 50% off and 85% right in sign). RPBE met it. Trends between faces are barely tested. No measured case had a halogen, a precursor or a large ligand, or was on Mo or a silicide.", "In all 26 whole reactions that were checked against tabulated enthalpies (of metal halides, carbonyls and RuO₄), all four methods put the way from the gaseous precursor to the film too far uphill, by a mean 1.6 to 1.9 eV a molecule (47% to 57% of the mean size). Their spread doesn't show this error, and how it's shared among the steps is unknown.", "That check is of clean faces. Among spectators only two values were checked, water's binding among O on Ru and CO's barrier to burning among O on Rh (with 0.44 of a layer, against the measured 0.5), and the mean absolute error was 0.18 eV (20% of the mean size) in rev-vdW-DF2, 0.33 (37%) in r²SCAN+rVV10, 0.18 (21%) in optB88-vdW and 0.27 (30%) in RPBE. These are too few for a pass.", "A lower arrangement may exist. A fragment that is no step's reactant has seldom had such a start.", "Of 161 random states and tops on covered faces, a search twice as long from another seed found one lower by over 0.1 eV for 29 (18%), by 1.12 eV at most, and only a higher one for 25. It found one for 1 of the 2 that had none.", "In 14 random cases with no spin in the narrower cells, VASP's r²SCAN+rVV10 gave the saddles' heights over their two ends within 0.008 eV of this program's on average (1.0% of their mean size), and 0.04 eV at worst."], "outcome": "The top is a saddle that was converged on DFT's forces, with a negative curvature along its mode. DFT relaxations from its two sides gave the structures before and after it. Those could stop at 0.05 eV/Å, so either may be a shelf and no true minimum. It's the highest point of a path of several stages, not all of which DFT followed. An earlier saddle, 0.62 eV lower in rev-vdW-DF2, changes how the reactants are bound, and this top is from a further search that began beyond it.", "top_above_the_reactants_eV": {"covered": {"rev-vdW-DF2": 1.18, "r²SCAN+rVV10": 1.27, "optB88-vdW": 1.25, "RPBE": 1.59, "range": "0.41 eV, 31% of their mean size (0.09 eV without RPBE)"}, "clean": {"rev-vdW-DF2": 0.41, "r²SCAN+rVV10": 0.39, "optB88-vdW": 0.49, "RPBE": 0.68}}, "top_above_the_free_molecule_eV": {"covered": {"rev-vdW-DF2": -2.02, "r²SCAN+rVV10": -2.53, "optB88-vdW": -1.77, "RPBE": 1.44, "range": "3.97 eV, 205% of their mean size (0.76 eV without RPBE)", "signs": "differ, but only by RPBE's"}, "clean": {"rev-vdW-DF2": -2.99, "r²SCAN+rVV10": -3.6, "optB88-vdW": -2.72, "RPBE": -0.39}}, "rise_of_the_top_from_the_clean_face_eV": {"rev-vdW-DF2": 0.97, "r²SCAN+rVV10": 1.08, "optB88-vdW": 0.95, "RPBE": 1.83, "range": "0.88 eV, 73% of their mean size (0.13 eV without RPBE)", "signs": "agree"}, "entrance": "PET-MAD pressed the molecule through the layer onto the slab and lifted it off in several ways, and DFT relaxed only the highest point of the lowest one or two, with the height of its centre held and springs that keep its bonds from stretching far, which can raise it. A point whose layer then moved by over 0.8 Å is passed over, so the easiest way in may be lower. It lay 4.1 Å from the slab, and at -0.27 eV against the free molecule in rev-vdW-DF2. So no clear barrier over the gas was seen, but the potential may hide one further in.", "rates": {"about": "By transition-state theory, at kT/h over the highest in free energy of the top and the two sides, with no tunnelling, diffusion or count of equivalent paths. Where two fragments meet, a constant is per site, and is to be multiplied by both coverages. The adsorbate's atoms vibrate harmonically on a rigid slab, with imaginary modes and those under 50 cm⁻¹ raised to that, which understates the entropy of what is loosely bound. They leave out the layer's own vibrations and the entropy of its arrangements. The products apart have no energy here, so no rise to them is counted.", "°C": [200, 300, 400], "forward": {"rev-vdW-DF2_zero_point_change_to_the_top_eV": -0.08, "rev-vdW-DF2_prefactor_over_the_top_at_300_°C_per_s": "4.3e+12", "log10_rate_constant_per_s": {"rev-vdW-DF2": [0.8, 2.9, 4.4], "r²SCAN+rVV10": [0.0, 2.2, 3.8], "optB88-vdW": [0.1, 2.3, 3.9], "RPBE": [-3.5, -0.7, 1.4], "range": [4.3, 3.6, 3.0], "range_without_RPBE": [0.8, 0.7, 0.6]}}, "from_the_gas": {"about": "Of an ideal gas that is trapped at every collision, and then either leaves or takes this step, on 15 sites a nm². It assumes a free way to where the path begins, which may be a ready hole in the layer, so the real chance may be orders of magnitude lower.", "collisions_per_site_and_s_at_10_Pa": [5200.0, 4700.0, 4400.0], "log10_chance_per_collision_if_the_way_in_is_free": {"rev-vdW-DF2": [0.0, 0.0, 0.0], "r²SCAN+rVV10": [0.0, 0.0, 0.0], "optB88-vdW": [0.0, 0.0, 0.0], "RPBE": [-20.0, -17.5, -15.7], "range": [20.0, 17.5, 15.7], "range_without_RPBE": [0.0, 0.0, 0.0]}}}, "in_rev-vdW-DF2": {"apart": {"Ru(tmm)(CO)3*": "Ru to 3 Ru; C to 2 Ru; C to 3 Ru; O to 1 Ru; C to 1 Ru"}, "along_the_path": {"before": {"eV_against_the_top_on_the_structures_mesh": -0.63, "parting_Ru1–C6_Å": 2.42, "bonded": "Ru to 3 Ru; C to 1 Ru (×5); C to 3 Ru; O to 1 Ru"}, "top": {"eV_against_the_top_on_the_structures_mesh": 0.0, "parting_Ru1–C6_Å": 3.04, "bonded": "Ru to 3 Ru; C to 1 Ru (×4); C to 2 Ru; C to 3 Ru; O to 1 Ru"}, "after": {"eV_against_the_top_on_the_structures_mesh": -0.7, "parting_Ru1–C6_Å": 3.76, "bonded": "Ru to 3 Ru; C to 1 Ru (×6)"}}, "at_the_top": {"bonds_to_the_slab_Å": {"Ru1–Ru(s)": [2.66, 2.73, 2.91], "C2–Ru(s)": [2.17], "C5–Ru(s)": [2.32], "C6–Ru(s)": [2.26, 2.4], "C9–Ru(s)": [2.24], "C12–Ru(s)": [2.04, 2.21, 2.48], "O13–Ru(s)": [2.21], "C14–Ru(s)": [2.06]}, "own_bonds_Å": {"C2–C5": 1.43, "C5–C6": 1.47, "C6–H7": 1.14, "C5–C9": 1.47, "Ru1–C12": 2.04, "C12–O13": 1.27, "Ru1–C14": 1.97, "C14–O15": 1.2, "Ru1–C16": 1.9, "C16–O17": 1.16}, "bader_charge_e": -1.47, "bader_charges_e": {"Ru1": 0.49, "C2": -0.16, "C5": -0.07, "C6": -0.27, "C9": -0.17, "C12": 0.39, "O13": -1.08, "C14": 0.67, "O15": -1.13, "C16": 0.87, "O17": -1.11}, "work_function_eV": {"the_layer_alone": 4.32, "with_it": 4.71}, "wavenumbers_cm-1": "157i 46 53 89 95 98 115 144 199 204 226 253 300 307 339 357 368 382 401 404 414 438 454 456 469 488 559 569 598 657 812 836 861 913 960 983 1028 1246 1294 1298 1335 1404 1426 1665 1945 2400 2729 2963 3003 3037 3087", "to_the_nearest_spectators_Å": ["H3–H(l) 1.73", "H8–H(l) 1.85", "C12–C(l) 2.73"], "structure_Å": "Ru1 0.00 0.00 2.22; C2 2.60 1.51 2.15; H3 3.59 1.40 2.60; H4 1.92 0.73 2.57; C5 2.05 2.83 2.03; C6 0.59 2.97 1.90; H7 0.04 2.10 2.41; H8 0.15 3.88 2.34; C9 2.92 4.01 2.05; H10 2.42 4.92 2.40; H11 3.84 3.84 2.61; C12 1.04 -1.62 1.54; O13 2.02 -2.25 2.04; C14 -1.91 -0.44 2.04; O15 -2.87 -0.64 2.74; C16 0.06 -0.44 4.07; O17 0.10 -0.79 5.18; Ru(s) 1.19 -0.43 -0.12; Ru(s) -0.13 1.91 0.03; Ru(s) -1.56 -0.43 0.02; Ru(s) 2.59 1.82 0.01; Ru(s) 1.18 4.19 -0.08; Ru(s) 3.83 4.22 0.02; Ru(s) 2.55 -2.80 -0.04; Ru(s) -0.21 -2.79 0.14; H(l) 5.12 2.20 2.64; H(l) -0.03 5.70 2.60; C(l) -1.00 -3.34 2.11"}}, "notes": ["On the clean face, the reactants are still whole on both sides of the saddle, so it only changes how they're bound.", "The two faces' tops are bound in unlike ways, so their difference includes a change of path."], "doubts": ["Some of these results are doubtful; see the notes after them."], "notes_on_the_results": {"doubts": ["In rev-vdW-DF2 1 of 5 starts of Ru(tmm)(CO)3* on the clean face didn't stay as they were. The lowest of those became Ru(tmm)(CO)2* + CO*, 0.20 eV below the given state, which may be short-lived."]}, "run_times": ["a search for a fragment's layers with the learned potential PET-MAD (180 atoms): 4,801 s on 16 vCPUs (Intel Xeon).", "anneals by molecular dynamics, and relaxations with a learned potential, and not DFT (130 atoms): 103 s on one shared H100.", "relaxations with a learned potential, and not DFT (130 atoms): 1 s on one shared H100.", "rev-vdW-DF2 relaxation of a slab in our DFT code, 4 runs (130 atoms): 121 to 221 s each on 16 vCPUs (AMD EPYC).", "rev-vdW-DF2 single point on a slab in our DFT code, with a search for lower electronic states, 3 runs (130 to 147 atoms): 81 to 1,507 s each on 16 vCPUs (AMD EPYC, Intel Xeon).", "a search for a fragment's poses with the learned potential PET-MAD (117 atoms): 906 s on 16 vCPUs (AMD EPYC).", "a search for a step's saddles with the learned potential PET-MAD, 4 runs (117 to 147 atoms): 2,198 to 12,734 s each on 16 vCPUs (AMD EPYC, Intel Xeon).", "a search for a fragment's poses among spectators with the learned potential PET-MAD (147 atoms): 1,810 s on 16 vCPUs (Intel Xeon).", "rev-vdW-DF2 search for a saddle and its ends in our DFT code, with the learned potential PET-MAD choosing the steps, 2 runs (147 atoms): 2,229 to 2,231 s each on 16 vCPUs (AMD EPYC).", "r²SCAN+rVV10 single point on a slab in our DFT code, with a search for lower electronic states, 2 runs (130 to 147 atoms): 330 to 1,021 s each on 16 vCPUs (AMD EPYC, Intel Xeon).", "optB88-vdW single point on a slab in our DFT code, with a search for lower electronic states, 2 runs (130 to 147 atoms): 166 to 223 s each on 16 vCPUs (AMD EPYC, Intel Xeon).", "RPBE single point on a slab in our DFT code, with a search for lower electronic states, 2 runs (130 to 147 atoms): 94 to 141 s each on 16 vCPUs (AMD EPYC, Intel Xeon).", "rev-vdW-DF2 force constants of an adsorbate by finite differences in our DFT code, 3 runs (147 atoms): 1,421 to 2,811 s each on 16 vCPUs (AMD EPYC, Intel Xeon)."]}